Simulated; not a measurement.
{"formula": "Ca4LaO(BO3)3", "space_group": "Cm", "property": "the elastic constants, and the bulk, shear and Young's moduli", "method": {"name": "small strains, starting from the crystal as relaxed in revPBE", "program": "our DFT code", "run_in": "revPBE", "as_run": ["Our DFT code strained the relaxed crystal, in revPBE."], "in_general": "The cell is strained slightly along each independent direction, its atoms are relaxed, and the elastic constants are read from the stresses, in the ground state's own method and magnetic order. The moduli are Hill's means for a dense polycrystal at 0 K. They say how a perfect crystal gives at first, and nothing of when it yields or breaks. Our DFT code, VASP or ABINIT gives the forces and stresses, and our own scripts fit the constants to them. Outside our DFT code they also relax the atoms, and they correct VASP's stress for its cutoff."}, "notes": ["Our DFT code strained the relaxed crystal, in revPBE."], "caution": "Some of these results are doubtful; see the notes after them.", "values": {"bulk_modulus_in_GPa": null, "shear_modulus_in_GPa": null, "Young's_modulus_in_GPa": null}, "structure": {"cell": {"a": 8.277, "b": 16.371, "c": 3.689, "beta": 101.52}, "sites": [["Ca", "4b", 0, 0.1143, 0], ["Ca", "4b", 0.127, 0.3198, 0.3395], ["La", "2a", 0.3538, 0, 0.6703], ["B", "2a", 0.7394, 0, 0.3772], ["B", "4b", 0.3095, 0.1966, 0.7539], ["O", "2a", 0.1771, 0, 0.0865], ["O", "2a", 0.5669, 0, 0.2873], ["O", "4b", 0.157, 0.1698, 0.5578], ["O", "4b", 0.3192, 0.2719, 0.9319], ["O", "4b", 0.3238, 0.4259, 0.4218], ["O", "4b", 0.4507, 0.1486, 0.7659]], "relaxed_in": "revPBE", "starting_structure": "a measured one from the Crystallography Open Database"}, "notes_on_the_results": {"notes": ["Stiffness: a strain of about 1% moves atoms by up to 0.16 Å, too far for the stresses to be taken as linear in it, so there are no reliable elastic constants. The crystal is very soft along that motion, or unstable. Atoms of the site O3 move furthest, one of them roughly along [1−10], under the strain ε₅ = −1.5%, ε₆ = +1.5% (x along a and y in the plane of a and b).", "A linear fit to the stresses all the same gives, in GPa, C₁₁ = 139, C₁₂ = 53.3, C₁₃ = 63.9, C₂₂ = 140, C₂₃ = 54.3, C₃₃ = 139, C₄₄ = 30.1, C₅₅ = 35.4, C₆₆ = 34.3, C₁₅ = 3.2, C₂₅ = 4.8, C₃₅ = 4.7, C₄₆ = 8.9 (atoms relaxed under strains of about 1%, x along a and y in the plane of a and b). Hill's mean of those gives a bulk modulus of 84.2 GPa and a shear modulus of 35.4 GPa. These numbers may be far off, and don't count as results."]}, "run_times": {"this_calculation": ["Our DFT code, revPBE relaxation in a fixed cell for the elastic constants, 8 runs (18 atoms, 81 k-points): from 10 s (5 steps) to 30 s (8 steps) on 16 vCPUs, summing to 2.5 min."]}}